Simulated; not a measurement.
{"formula": "ScZrSn2", "space_group": "P2/c", "property": "orbital make-up of the electronic states", "method": {"name": "r²SCAN, with Löwdin's projections of the states", "program": "our DFT code", "known_error": "In our tests on 61 crystals, our DFT code and VASP agreed within 0.05 eV on a centre and 1 point on a share nine times in ten, but another choice of orbitals often changes a share by 10 to 60% of itself, and typically moves a centre by 0.1 eV, or by 0.3 for an early metal's d and 0.7 for a metal's p."}, "notes": ["Our DFT code projects the states on free atoms' orbitals, made orthogonal by Löwdin's method, and our own script averages over energy, so counts and shares are approximate.", "A shell's centre is the mean energy of the middle 80% of its filled states, over all its element's atoms, and its marks are the means around their 10% and 90% points. Its count includes its share of the bonds, so a formally empty shell has one too.", "Energies are from the Fermi level, and states are counted down to −17 eV. A shell may have gaps between its marks, so its centre is a mean and needn't be a level. Weight in a distant band can pull a mark far out, and the centre too.", "Densities of states are of both spins, and are converged to about 5%, except beside narrow peaks and in dips. Those at the Fermi level are averaged over about 0.1 eV, so beside a steep edge they take in its tail.", "The rest of the states lies in shells that aren't named, such as most elements' outer s, or in no orbital, as between the atoms. Most metals' empty p shells aren't projected on, so their neighbours' counts and shares take in part of that weight.", "The d shell of Sc is wide enough to take in part of the neighbours' states, so its weight in the filled states and at the Fermi level can be too high.", "These states are calculated without spin–orbit coupling, which would split Sn 5p."], "structure": {"cell": {"a": 5.876, "b": 5.884, "c": 11.232, "beta": 105.37}, "sites": [["Sc", "4g", 0.1956, 0.1284, 0.1304], ["Zr", "4g", 0.3171, 0.3805, 0.8721], ["Sn", "4g", 0.1712, 0.3731, 0.6016], ["Sn", "4g", 0.3207, 0.1212, 0.3998]], "relaxed_in": "r²SCAN", "starting_structure": "a calculated one from the Alexandria database"}, "values": {"filled_shells": {"Sc 3d": {"electrons_per_atom": 1.9, "centre_eV": -1.65, "lower_mark_eV": -5.3, "upper_mark_eV": -0.3}, "Zr 4d": {"electrons_per_atom": 3.2, "centre_eV": -1.86, "lower_mark_eV": -5.4, "upper_mark_eV": -0.4}, "Sn 5s": {"electrons_per_atom": 1.4, "centre_eV": -7.92, "lower_mark_eV": -9.8, "upper_mark_eV": -4.9}, "Sn 5p": {"electrons_per_atom": 3.0, "centre_eV": -2.84, "lower_mark_eV": -5.9, "upper_mark_eV": -1.1}}, "states_at_the_fermi_level_per_eV_per_atom": 0.3, "mean_states_per_eV_per_atom_in_ranges_from_the_fermi_level": {"−1.5 to 0 eV": 0.58, "−0.3 to 0 eV": 0.44, "0 to 0.3 eV": 0.32, "0 to 1.5 eV": 0.64}, "shares_at_the_fermi_level_percent": {"Sc 3d": 40, "Zr 4d": 37, "Sn 5p": 18, "Sn 5s": 1, "the rest": 4}, "states_at_the_fermi_level_per_eV_per_atom_of_its_element": {"Sc 3d": 0.48, "Zr 4d": 0.44, "Sn 5s": 0.005, "Sn 5p": 0.11}}, "ground_state": {"method": "r²SCAN", "program": "our DFT code", "energy_above_hull_meV_per_atom": 55, "magnetic_order": "none"}, "notes_on_the_results": {"notes": ["Within 1.5 eV of the Fermi level the density of states, per eV and atom and averaged over about 0.1 eV, is highest (1.06) at +1.25 eV. Within 1.5 eV of the Fermi level it is lowest (0.27) at +0.05 eV."]}, "run_times": {"this_property": ["Our DFT code, r²SCAN single point with density of states (16 atoms, 144 k-points, 792-point k-mesh for the density of states): 50 s on 16 vCPUs (AMD EPYC)."]}}